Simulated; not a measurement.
{"formula": "Sc4RhZnGa2", "space_group": "R-3m", "property": "electric field gradients and quadrupole couplings", "method": {"name": "r²SCAN", "program": "dft", "known_error": "In our tests on 74 crystals, 83 quadrupole couplings of various elements lay typically 10% from the measured ones, and within 25% four times in five, though small ones can be far off."}, "notes": ["The gradients are for atoms at rest. Vzz is the tensor's principal value of largest size. A coupling is the size of eQVzz/h, for the isotope's tabulated quadrupole moment Q (Stone, IAEA, INDC(NDS)-0833, 2021). A site's number counts its element's sites in the structure's order."], "caution": "Some of these results are doubtful; see the notes after them.", "structure": {"cell": {"a": 4.681, "c": 22.827}, "sites": [["Sc", "6c", 0, 0, 0.1221], ["Sc", "6c", 0, 0, 0.3728], ["Rh", "3a", 0, 0, 0], ["Zn", "3b", 0, 0, 0.5], ["Ga", "6c", 0, 0, 0.2479]], "relaxed_in": "r²SCAN", "starting_structure": "a calculated one from the Alexandria database"}, "values": {"sites": {"Sc1": {"Vzz_1e21_V_per_m2": -0.96, "asymmetry": 0.0, "isotope": "45Sc", "quadrupole_coupling_size_MHz": 5.11, "highest_NQR_line_MHz": 1.1}, "Sc2": {"Vzz_1e21_V_per_m2": 1.19, "asymmetry": 0.0, "isotope": "45Sc", "quadrupole_coupling_size_MHz": 6.33, "highest_NQR_line_MHz": 1.36}, "Rh": {"Vzz_1e21_V_per_m2": 2.51, "asymmetry": 0.0}, "Zn": {"Vzz_1e21_V_per_m2": -1.09, "asymmetry": 0.0, "isotope": "67Zn", "quadrupole_coupling_size_MHz": 3.23, "highest_NQR_line_MHz": 0.968}, "Ga": {"Vzz_1e21_V_per_m2": 0.62, "asymmetry": 0.0, "Vzz_axis": "along c (towards a neighbouring Sc)", "isotope": "69Ga", "quadrupole_coupling_size_MHz": 2.58, "highest_NQR_line_MHz": 1.29}}}, "ground_state": {"method": "r²SCAN", "program": "dft", "energy_above_hull_meV_per_atom": 28, "magnetic_order": "none"}, "notes_on_the_results": {"notes": ["By Löwdin's projections, Ga's p orbital along the axis of Vzz holds 0.98 electrons, and the two across it 1.00 each on average. These counts move charge from anions to cations, so they compare only between sites with like neighbours, and to about 0.03 electron. In our tests an imbalance of under 0.2 electron followed the gradient poorly.", "At Sc1, Sc2, Rh and Zn, a coarser mesh of k-points may change the gradient by up to a quarter, or by 0.04 × 10²¹ V/m² where it is small."]}, "run_times": {"this_property": ["r²SCAN single point with electric field gradients (8 atoms, 2,916 k-points): 16 s on 16 vCPUs (AMD EPYC).", "r²SCAN single point with electric field gradients (8 atoms, 1,372 k-points): 29 s on 4 vCPUs (AMD EPYC).", "r²SCAN single point (8 atoms, 784 k-points): 22 s on 4 vCPUs (AMD EPYC).", "Together these used 7.7 vCPU-minutes."]}}